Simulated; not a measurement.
{"formula": "Cs2Pb2PaS6", "space_group": "C2/m", "property": "relaxed structure and formation energy", "method": {"name": "r²SCAN+rVV10", "program": "dft", "known_error": "On compounds of Pa to Cm in our tests, with or without rVV10, it missed over 50 measured formation enthalpies by 0.07 to 0.08 eV per atom and 147 volumes by 2.2% on average. Its competing phases and elements may have used any of our builds. Put on one zero, their energies agreed within 0.13 meV per atom in nine of ten, but about one magnetic run in fifty ended in another state."}, "notes": ["A learned potential took the relaxation's first steps, and DFT finished it. No distortion of lower symmetry was looked for, except any that an order of spins or orbitals brings, so the crystal may be unstable against one.", "The values with spin–orbit coupling rest on a further run, with no atom moved. All the others leave it out. With Pa to Cm we haven't tested the coupling's effect on the formation energy against measurement, and it can differ much between functionals and between programs.", "The hull is built from a list of measured and predicted phases of these elements, in the same method. Most of those were relaxed by a learned potential and then loosely by DFT, which in a few left the potential's cell as it was.", "In our tests the cohesive energies of Th to Cm missed by up to 1 eV per atom.", "Without spin–orbit coupling, which lowers free atoms of Tl, Pb, Bi and Po, the cohesive energy is too high.", "The states at the Fermi level are averaged over about 0.1 eV.", "A label such as S1 counts that element's sites, in the structure's order.", "The formation energy is relative to bcc Cs, fcc Pb, tetragonal Pa and orthorhombic S₈.", "Our list of phases has no other structure of this formula, so none was compared.", "Few compounds of Pa have been made, so a missing competing phase is likelier than usual.", "Protactinium has no stable isotope, so this crystal is radioactive."], "structure": {"cell": {"a": 7.159, "b": 12.209, "c": 8.545, "beta": 107.08}, "sites": [["Cs", "4g", 0, 0.1757, 0], ["Pb", "4h", 0, 0.333, 0.5], ["Pa", "2c", 0, 0, 0.5], ["S", "4i", 0.2393, 0, 0.3144], ["S", "8j", 0.2201, 0.1542, 0.6861]], "relaxed_in": "r²SCAN+rVV10", "before_relaxation": {"source": "a calculated one from the Alexandria database", "space_group": "C2/m", "cell": {"a": 7.257, "b": 12.376, "c": 8.644, "beta": 107.34}, "sites": [["Cs", "4g", 0, 0.1745, 0], ["Pb", "4h", 0, 0.3322, 0.5], ["Pa", "2c", 0, 0, 0.5], ["S", "4i", 0.237, 0, 0.3171], ["S", "8j", 0.2184, 0.1534, 0.6845]]}}, "values": {"formation_energy_eV_per_atom": -1.244, "energy_above_hull_meV_per_atom": 78, "cohesive_energy_eV_per_atom": 4.25, "band_gap_eV": 0.0, "states_at_fermi_level_per_eV_per_atom": 0.48, "unenhanced_sommerfeld_coefficient_mJ_per_K2_per_mol_of_atoms": 1.14, "density_g_per_cm3": 5.13, "volume_Å3_per_atom": 32.45, "magnetic_order": "none", "formation_energy_with_spin_orbit_eV_per_atom": -1.206, "band_gap_with_spin_orbit_eV": 0.0, "states_at_fermi_level_with_spin_orbit_per_eV_per_atom": 0.48, "dimensions_of_bonding": 3, "is_polar": false, "nearest_neighbours_Å": {"Pa–S": 2.65, "Pb–S": 2.88, "Cs–S": 3.47}, "neighbours": {"Cs": "6 S (2 at 3.47, 2 at 3.50 and 2 at 3.52 Å)", "Pb": "6 S (2 at 2.88, 2 at 2.90 and 2 at 2.91 Å) [PbS₆ octahedron, angles 80 to 96°]", "Pa": "6 S (2 at 2.65 and 4 at 2.66 Å) [PaS₆ octahedron]", "S1": "1 Pa at 2.65 Å, 2 Pb at 2.90 Å and 2 Cs at 3.47 Å", "S2": "1 Pa at 2.66 Å, 2 Pb at 2.88 and 2.91 Å and 2 Cs at 3.50 and 3.52 Å"}, "lowest_mixture_of_other_formulas": [{"formula": "Cs3Pb2PaS6", "space_group": "C2/m", "share_of_atoms": 0.409, "formation_energy_eV_per_atom": -1.419, "structure_is_from": "Alexandria"}, {"formula": "PbS", "space_group": "Fm-3m", "share_of_atoms": 0.227, "formation_energy_eV_per_atom": -0.671, "structure_is_from": "the Materials Project"}, {"formula": "CsPaS3", "space_group": "Pm-3m", "share_of_atoms": 0.227, "formation_energy_eV_per_atom": -1.846, "structure_is_from": "Alexandria"}, {"formula": "Cs3PaS8", "space_group": "I-42m", "share_of_atoms": 0.136, "formation_energy_eV_per_atom": -1.238, "structure_is_by_analogy": true}], "energy_above_that_mixture_meV_per_atom": 78}, "notes_on_the_results": {"notes": ["Through its 6 S, Pb shares edges with 3 Pb and 3 Pa. Through its 6 S, Pa shares edges with 6 Pb. That count leaves out Cs.", "No moments survive from a start with parallel spins.", "Its Fermi level lies about 0.3 eV below a gap of about 1.6 eV, with 1 hole between them for every 11 atoms."]}, "run_times": {"relaxation_and_ground_state": ["The learned potential PET-MAD, first guess at the structure, which DFT may not use (11 atoms): 14 s on 4 vCPUs (AMD EPYC).", "r²SCAN+rVV10 single point (11 atoms, 24 k-points, spin-polarised): 29 s on 4 vCPUs (Intel Xeon).", "r²SCAN+rVV10 single point, 3 runs (11 atoms): from 3 s (100 k-points, light settings) to 21 s (240 k-points) on 16 vCPUs, summing to 42 s.", "r²SCAN+rVV10 relaxation (11 atoms, 108 k-points, 5 steps): 8 s on 16 vCPUs (AMD EPYC).", "r²SCAN+rVV10 single point with band energies (11 atoms, 180 k-points, bands at 213 k-points): 24 s on 16 vCPUs (Intel Xeon).", "r²SCAN+rVV10 single point with density of states (11 atoms, 48 k-points, 384-point k-mesh for the density of states): 15 s on 16 vCPUs (Intel Xeon).", "r²SCAN+rVV10+SOC single point with density of states (11 atoms, 48 k-points, 384-point k-mesh for the density of states): 53 s on 16 vCPUs (Intel Xeon).", "Together these used 41 vCPU-minutes."]}}